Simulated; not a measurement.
{"material": "amorphous Ta₅₀Ti₃₀Bi₂₀ oxide", "nominal_atomic_percent": {"Bi": 6.35, "O": 68.25, "Ta": 15.87, "Ti": 9.52}, "how_its_cells_were_made": "The learned potential PET-MAD-S 1.6 cooled 6 melts of about 99 atoms (starting temperature 4100 to 4400 K) at 90 to 96 K/ps, with its pressure corrected to DFT's, to 45% of their starting temperature, and then to 300 K in a few ps. VASP, in r²SCAN+rVV10 without spin, then relaxed each glass's atoms and volume at 0 K. Springs kept the hot anions from pairing. So fast a quench leaves more disorder than a real glass has, and the composition may really crystallise or unmix.", "cell": "Number 2 of 6. One cell's values scatter about the glass's.", "atoms_in_the_cell": {"Bi": 6, "O": 67, "Ta": 16, "Ti": 9}, "structure": {"method": "A learned potential's quench, last relaxed in r²SCAN+rVV10 by our DFT code.", "cubic_cell_side_angstrom": 10.81, "positions_angstrom": {"Bi": [[6.68, 8.36, 5.25], [9.49, 4.51, 8.91], [1.27, 7.46, 8.74], [3.09, 10.47, 3.51], [9.1, 8.49, 0.54], [5.9, 0.54, 7.93]], "O": [[9.58, 4.76, 6.12], [3.96, 2.7, 0.95], [1.45, 10.05, 10.11], [4.94, 6.28, 1.44], [1.91, 0.82, 8.05], [8.62, 9.56, 5.98], [1.26, 3.31, 7.61], [8.25, 2.7, 0.55], [7.84, 10.6, 0.63], [0.37, 5.66, 8.02], [5.23, 5.91, 8.36], [6.93, 4.4, 2.27], [10.53, 0.31, 7.44], [7.68, 6.27, 4.13], [1.71, 9.0, 2.85], [8.19, 6.11, 9.34], [9.72, 10.38, 9.83], [5.73, 7.4, 10.12], [1.57, 4.03, 1.5], [6.73, 0.78, 5.84], [10.23, 4.68, 0.18], [3.88, 1.4, 9.32], [7.54, 3.47, 4.8], [5.73, 8.45, 7.36], [8.33, 6.16, 1.31], [1.48, 1.96, 10.41], [0.29, 7.21, 10.57], [3.35, 4.13, 6.31], [0.24, 0.37, 4.67], [7.11, 4.12, 7.35], [7.0, 8.21, 1.72], [2.65, 5.86, 10.42], [3.4, 8.38, 0.6], [2.33, 6.54, 2.14], [3.4, 4.69, 3.84], [10.46, 8.38, 4.51], [2.6, 2.03, 3.29], [6.47, 1.82, 9.73], [0.35, 1.62, 2.14], [9.66, 3.72, 2.98], [6.24, 0.93, 2.69], [5.57, 5.3, 5.65], [5.23, 10.39, 0.26], [8.85, 1.21, 3.89], [2.73, 1.58, 5.94], [5.67, 4.47, 10.52], [7.54, 6.71, 6.75], [2.04, 9.55, 6.29], [1.24, 6.02, 5.15], [7.6, 9.74, 3.61], [10.39, 8.4, 7.96], [8.01, 0.57, 8.3], [0.71, 3.19, 4.94], [4.72, 9.3, 2.67], [5.25, 6.91, 3.73], [2.83, 0.28, 1.34], [7.83, 8.81, 8.89], [5.07, 2.5, 4.44], [10.79, 6.52, 2.35], [9.86, 9.61, 2.25], [3.44, 6.97, 6.66], [3.91, 3.84, 8.88], [3.65, 9.42, 8.7], [4.96, 2.37, 7.17], [3.05, 7.51, 4.19], [4.61, 9.63, 5.45], [9.83, 2.02, 9.54]], "Ta": [[2.98, 2.44, 7.81], [9.46, 9.99, 3.99], [3.39, 9.99, 10.59], [0.62, 4.6, 6.22], [3.82, 8.77, 6.89], [8.74, 4.22, 1.48], [6.73, 6.27, 2.41], [9.13, 9.75, 7.8], [1.14, 5.77, 0.84], [5.28, 4.34, 7.28], [6.88, 1.78, 4.35], [0.46, 0.71, 9.37], [1.04, 7.4, 3.66], [2.14, 2.24, 1.38], [6.85, 7.19, 8.58], [6.37, 10.09, 1.78]], "Ti": [[1.28, 0.34, 6.26], [3.4, 3.01, 4.61], [8.28, 1.17, 10.16], [4.63, 5.91, 10.32], [7.74, 5.12, 5.65], [3.87, 5.98, 4.97], [10.5, 2.17, 3.67], [4.92, 2.77, 10.26], [3.88, 7.56, 2.38]]}}, "density": {"method": "The volume that VASP's r²SCAN+rVV10 gave after the learned potential's quench.", "known_error": "It was 4% from the measured density (root mean square) in 45 oxide glasses and dense films.", "g_per_cm3": 7.43}, "thermal_conductivity": {"method": "Calculated by the harmonic theory of Allen and Feldman, in r²SCAN+rVV10 without spin, by our plane-wave PAW DFT code. That relaxed the cell's atoms again at its volume, to 0.003 eV/Å, and found its force constants by perturbation theory, at 500 eV and Γ. They were interpolated to 4×4×4 wavevectors, with the long-ranged forces of the Born charges. A mode's diffusivity sums its couplings to the others by the heat flux, and we gave that sum's delta function a Gaussian's standard deviation of 1.1 meV, which is four spacings of the lower half of the modes. The modes have Bose–Einstein statistics, and the structure is frozen at every temperature. Anharmonicity, the long free paths of sound waves, any electrons' heat and a film's interfaces are left out.", "known_error": "It usually reads low, and it failed its check on films. For about 55 bulk oxide glasses at room temperature, it gave a median 0.8 of the measured value, and 0.65 to 1.1 for eight in ten. About a quarter of those were measured as diffusivities, which we multiplied by our own heat capacities. For 19 oxide and nitride films the median was 0.8 too, but that range was 0.5 to 1.6, and it predicted the changes between one laboratory's films no better than assuming none. In–Zn and In–Ga–Zn oxides read 0.45 to 0.75, and no oxide of Hf or Zr could be checked. Other temperatures are nearly unchecked, and the cold values can be much lower still, as Si₃N₄'s was at 100 K.", "cautions": ["Some of these results are doubtful; see the notes after them."], "at_300_k_w_per_m_k": 0.766, "along_x_y_and_z_at_300_k_w_per_m_k": [0.861, 0.728, 0.708], "by_temperature_w_per_m_k": {"100 K": 0.367, "150 K": 0.516, "200 K": 0.627, "250 K": 0.707, "300 K": 0.766, "400 K": 0.839, "500 K": 0.881, "600 K": 0.906}, "notes_on_the_results": {"cautions": ["In this cell, some interpolated modes away from Γ are imaginary, and are left out."]}}, "dielectric_response": {"method": "Perturbation theory in r²SCAN+rVV10 by our DFT code, on a shifted 2×2×2 mesh, with the ions' part from the harmonic modes at Γ. One soft mode can dominate that part in a cell.", "known_error": "These weren't themselves checked against measurements. In 356 oxide cells both constants were a median 2% above those of a method in VASP, whose static constant erred by about 25% against measured oxides. That one was 1.6 to 1.8 times too high for five of nine films with much La or Zr, and only 0.4 to 0.6 of the four highest measured constants, those of Nb₂O₅, SrTa₂O₆, LaLuO₃ and a bismuth borate.", "electronic_dielectric_constant": 5.16, "static_dielectric_constant": 30.1, "mean_born_charges_e": {"Bi": 4.56, "O": -2.65, "Ta": 6.45, "Ti": 5.21}}, "run_times": ["r²SCAN+rVV10 relaxation, perturbation theory with a field and Allen–Feldman sums in our DFT code (98 atoms): 656 s on 16 vCPUs (AMD EPYC)."]}